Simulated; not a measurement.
{"formula": "Sr2CdSnCl8", "space_group": "P2/m", "property": "electric field gradients and quadrupole couplings", "method": {"name": "r²SCAN+rVV10", "program": "dft", "known_error": "In our tests on 74 crystals, 83 quadrupole couplings of various elements lay typically 10% from the measured ones, and within 25% four times in five, though small ones can be far off."}, "notes": ["The gradients are for atoms at rest. Vzz is the tensor's principal value of largest size. A coupling is the size of eQVzz/h, for the isotope's tabulated quadrupole moment Q (Stone, IAEA, INDC(NDS)-0833, 2021). A site's number counts its element's sites in the structure's order.", "Spin–orbit coupling is left out, which can move the gradients at and beside Sn. In our tests it moved some heavy elements' by next to nothing, and Bi's in Bi₂Se₃ by over half.", "The remaining notes are on the crystal's structure and ground state.", "The gap of a halide in r²SCAN+rVV10 is typically 25 to 35% too narrow, by our tests."], "structure": {"cell": {"a": 6.34, "b": 8.587, "c": 6.481, "beta": 90.55}, "sites": [["Sr", "2i", 0, 0.2434, 0], ["Cd", "1g", 0.5, 0, 0.5], ["Sn", "1h", 0.5, 0.5, 0.5], ["Cl", "2m", 0.2616, 0, 0.165], ["Cl", "2n", 0.2497, 0.5, 0.1426], ["Cl", "4o", 0.2678, 0.2336, 0.641]], "relaxed_in": "r²SCAN+rVV10", "starting_structure": "a calculated one from the Alexandria database"}, "values": {"sites": {"Sr": {"Vzz_1e21_V_per_m2": 1.82, "asymmetry": 0.47, "isotope": "87Sr", "quadrupole_coupling_size_MHz": 13.4, "highest_NQR_line_MHz": 2.2}, "Cd": {"Vzz_1e21_V_per_m2": 2.66, "asymmetry": 0.26}, "Sn": {"Vzz_1e21_V_per_m2": 4.18, "asymmetry": 0.04}, "Cl1": {"Vzz_1e21_V_per_m2": 7.8, "asymmetry": 0.52, "Vzz_axis": "towards a neighbouring Cd", "isotope": "35Cl", "quadrupole_coupling_size_MHz": 15.4, "highest_NQR_line_MHz": 8.05}, "Cl2": {"Vzz_1e21_V_per_m2": 5.41, "asymmetry": 0.59, "Vzz_axis": "towards a neighbouring Sn", "isotope": "35Cl", "quadrupole_coupling_size_MHz": 10.7, "highest_NQR_line_MHz": 5.64}, "Cl3": {"Vzz_1e21_V_per_m2": -7.67, "asymmetry": 0.65, "Vzz_axis": "at 86° to its shortest bond (to Cd)", "isotope": "35Cl", "quadrupole_coupling_size_MHz": 15.1, "highest_NQR_line_MHz": 8.09}}}, "ground_state": {"method": "r²SCAN+rVV10", "program": "dft", "energy_above_hull_meV_per_atom": 75, "magnetic_order": "none"}, "notes_on_the_results": {"notes": ["By Löwdin's projections, Cl1's p orbital along the axis of Vzz holds 1.80 electrons, and the two across it 1.88 each on average; Cl2's p orbital along the axis of Vzz holds 1.75 electrons, and the two across it 1.87 each on average; Cl3's p orbital along the axis of Vzz holds 1.93 electrons, and the two across it 1.81 each on average. These counts move charge from anions to cations, so they compare only between sites with like neighbours, and to about 0.03 electron. In our tests an imbalance of under 0.2 electron followed the gradient poorly."]}, "run_times": {"this_property": ["r²SCAN+rVV10 single point with electric field gradients (12 atoms, 96 k-points): 12 s on 16 vCPUs (Intel Xeon).", "r²SCAN+rVV10 single point (12 atoms, 96 k-points): 18 s on 16 vCPUs (Intel Xeon).", "Together these used 8.0 vCPU-minutes."]}}